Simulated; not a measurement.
{"formula": "LiNbRhIn", "space_group": "F-43m", "property": "effective masses", "method": {"name": "r²SCAN without spin–orbit coupling or phonons, as the bare bands' conductivity masses, averaged over each edge's carriers at 300 K", "program": "The DFT code and BoltzTraP2 26.3.1", "known_error": "We have no test on the edges of a gap that may lie between d levels, whose masses depend strongly on the functional."}, "notes": ["The distance to the next band is the least at one k-point, among the states within 0.1 eV of the edge.", "The remaining notes are on the crystal's structure and ground state.", "In an intermetallic compound, boride, carbide or silicide of a transition metal, the gap in r²SCAN can be too wide as well as too narrow."], "values": {"electron_mass_mₑ": 0.39, "electron_density_of_states_mass_mₑ": 0.93, "effective_density_of_conduction_states_at_300_K_per_cm3": 2.2e+19, "conduction_bottom_at": "X", "distance_to_the_next_conduction_band_eV": 0.22, "hole_mass_mₑ": 0.34, "hole_density_of_states_mass_mₑ": 1.2, "effective_density_of_valence_states_at_300_K_per_cm3": 3.3e+19, "valence_top_at": "W", "distance_to_the_next_valence_band_eV": 1.74}, "structure": {"cell": {"a": 6.312}, "sites": [["Li", "4a", 0, 0, 0], ["Nb", "4c", 0.25, 0.25, 0.25], ["Rh", "4b", 0.5, 0.5, 0.5], ["In", "4d", 0.75, 0.75, 0.75]], "relaxed_in": "r²SCAN", "starting_structure": "a calculated one from the Open Quantum Materials Database"}, "ground_state": {"method": "r²SCAN", "program": "dft", "energy_above_hull_meV_per_atom": 0, "magnetic_order": "none"}, "run_times": {"this_property": ["r²SCAN single point with band energies, 6 runs (4 atoms, 7×7×7 k-mesh): from 4 s (bands at 186 k-points) to 10 s (bands at 320 k-points) on 4 vCPUs (AMD EPYC), summing to 37 s.", "BoltzTraP2, band interpolation and Boltzmann transport (4 atoms, 4 bands, 502 irreducible k-points): 29 s on 4 vCPUs (AMD EPYC).", "Together these used 4.4 vCPU-minutes."]}}